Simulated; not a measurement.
{"formula": "C6H12Cl2GeSe2", "space_group": "Cmc2_1", "property": "surface energy and band edges", "of": {"face": "(0 0 1)", "terminations": ["H2Cl, with H at 0.81 Å beneath it as cut", "H, with CH3 at 1.08 Å beneath it as cut"]}, "method": {"name": "r²SCAN+rVV10 on a slab", "program": "dft"}, "notes": ["The cut isn't flat, but goes round some atoms.", "The cut breaks no bond between nearest neighbours.", "The slab's two sides differ, so its energy and stress are their means, and any pair of numbers is in the order of the terminations.", "The slab is bare and stoichiometric. A learned potential (PET-OMat) chose its cut.", "The remaining notes are on the crystal's structure and ground state.", "The gap in r²SCAN+rVV10 is typically 20 to 30% too narrow, by our tests."], "caution": "Some of these results are doubtful; see the notes after them.", "values": {"mean_surface_energy_J_per_m2": null, "ionisation_energy_eV": null, "electron_affinity_eV": null}, "structure": {"cell": {"a": 8.985, "b": 11.466, "c": 10.561}, "sites": [["Ge", "4a", 0, 0.0764, -0.003], ["C", "4a", 0, 0.2236, 0.5844], ["C", "4a", 0, 0.4255, 0.2939], ["C", "8b", 0.1446, 0.3796, 0.3491], ["C", "8b", 0.1447, 0.2846, 0.6169], ["H", "4a", 0, 0.1423, 0.6398], ["H", "4a", 0, 0.1959, 0.4852], ["H", "4a", 0, 0.4017, 0.1932], ["H", "4a", 0, 0.4791, 0.7974], ["H", "8b", 0.1504, 0.2845, 0.3481], ["H", "8b", 0.1475, 0.3112, 0.716], ["H", "8b", 0.2394, 0.2274, 0.5983], ["H", "8b", 0.2389, 0.413, 0.2948], ["Se", "8b", 0.1866, 0.4297, 0.5239], ["Cl", "4a", 0, 0.0931, 0.2169], ["Cl", "4a", 0, 0.2727, 0.9522]], "relaxed_in": "r²SCAN+rVV10", "starting_structure": "a measured one from the Crystallography Open Database", "slab": {"atoms": 138, "thickness_A": 31.7, "surface_cell": {"a": 7.28, "b": 7.28, "gamma": 103.8}}}, "ground_state": {"method": "r²SCAN+rVV10", "program": "dft", "energy_above_hull_meV_per_atom": 98, "magnetic_order": "none"}, "notes_on_the_results": {"notes": ["As cut, the slab has an electric field inside, from a polar cut or from charge that passes between its sides, and it wasn't relaxed. Another termination of this face needn't have one. Such a field tilts a slab's levels, and makes its energy depend on its thickness. So its figures are unreliable, and none is given as a value."], "on_the_method": {"known_error": "None applies, since it gives no value."}}, "run_times": {"this_property": ["The learned potential PET-OMat, first guess at the structure, which DFT may not use (46 atoms): 21 s on 4 vCPUs (Intel Xeon).", "The learned potential PET-OMat, screening and relaxations of candidate slabs, 7 runs: from 7 s (at most 128 atoms) to 14 min (at most 200 atoms, 8 faces) on 16 vCPUs, summing to 40 min.", "r²SCAN+rVV10 relaxation in a fixed cell, 6 runs (cell with vacuum): from 49 s (138 atoms, 4 k-points, 7 steps) to 2.5 min (138 atoms, 6 k-points, 10 steps) on 16 vCPUs, summing to 8.8 min.", "r²SCAN+rVV10 single point, 20 runs: from 9 s (46 atoms, 3×3×3 k-mesh) to 3.2 min (138 atoms, 64 k-points, cell with vacuum) on 16 vCPUs, summing to 13 min.", "r²SCAN+rVV10 single point with band energies, 4 runs: from 10 s (46 atoms, 24 k-points, bands at 1 k-point) to 93 s (138 atoms, 6 k-points, bands at 14 k-points, cell with vacuum) on 16 vCPUs, summing to 4.2 min.", "r²SCAN+rVV10 single point with band energies (46 atoms, 16 k-points, bands at 1 k-point): 21 s on 4 vCPUs (AMD EPYC).", "HSE06 single point with band energies (46 atoms, 24 k-points, bands at 2 k-points): 49 s on 32 vCPUs (Intel Xeon).", "HSE06 single point, 3 runs (92 atoms, 4 k-points, cell with vacuum): 78 s to 1.9 min each on 16 vCPUs (AMD EPYC), summing to 4.6 min.", "Together these used 19 vCPU-hours.", "These runs were for 7 cuts of its faces together."]}}